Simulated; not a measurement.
{"material": "amorphous In₂O₃", "defect": "V in place of In", "method": "These results are calculated by density functional theory, in the hybrid HSE06 unless a key names another functional. The film is modelled by 6 periodic cells, with no surface, which were chosen from 8 for a low energy and a wide gap. First the learned potential PET-MAD-S 1.6 quenched them from the melt at about 60 K/ps, with springs to keep hot anions from pairing. r²SCAN then aged each by keeping whichever of over 100 local disturbances lowered it, and r²SCAN+rVV10 relaxed it to zero stress. Plain r²SCAN then relaxed its atoms once more. Each site is a random In atom of a cell. The film only relaxes about the defect, and isn't melted or annealed with it, so an impurity that was there during growth may be bonded otherwise. Our plane-wave PAW DFT code relaxed each charge at fixed volume and spin, first in r²SCAN (500 eV) from distorted starts and from the neighbouring charges' structures, and then in HSE06 (450 eV) from the best of those, at the k-point (¼, ¼, ¼), with Γ too for the band edges. Spin–orbit coupling and zero-point motion are left out. Charged cells have Kumagai and Oba's correction, and vertical levels that of Gake et al., both in our own code, with the film's dielectric constants from perturbation theory in r²SCAN, at Γ in one to three of its cells.", "known_error": "In our tests, mostly on vacancies, H and main-group guests in oxides and nitrides, a site's thermodynamic level in HSE06 moved by 0.05 eV in VASP at the same structures (root mean square), by 0.2 in a cell four times as large, and by 0.2 with 60% more starts, which moved a mean of six sites by 0.1. Most hardly moved, and a few by 1 eV or more. Those starts moved HSE06's vertical levels by 0.4 eV, and formation energies in both HSE06 and r²SCAN by 0.2, apart from two sites in Si₃N₄. Where we compared them, HSE06's gaps of such cells lay from about 1.5 eV under measured ones (SiO₂ and AlN) to about 1 over (Nb₂O₅), so whether a level near an edge is in a real film's gap isn't settled.", "check_against_measurements": "In HSE06, eleven vertical levels in amorphous oxides were 0.9 eV from measured absorption, photoemission and detrapping energies (root mean square), which misses our bar of 0.6, though an absorption also has the attraction that these leave out. The error in a change was 1.2 eV, against 2.1 for predicting none. HSE06's thermodynamic levels in two silicate glasses failed against redox potentials in melts: under 80% of pairs were in order, and changes were worse than predicting none. A melt compensates each charge and these cells don't, and the errors follow the defect's charge, by about 1 eV for each unit.", "definitions": "A level is the Fermi level at which two relaxed charges are equal in energy, whatever barrier lies between them. A vertical level keeps the atoms of its first charge, and has no attraction between electron and hole. Each method's edges are its own highest filled and lowest empty levels of the same cell with nothing added. They can be tail states, and they and the film's own traps can lie on the miscoordinated atoms that a fast quench leaves. U is the level at which a charge gains an electron less that at which it loses one. It is given only at sites where every carrier is on or beside the defect, and the spin on the V changes in both steps with no bond between anions made or broken, so its mean needn't be the difference of the mean levels. A carrier counts as spread if under about half of it lies in a sphere of 15 atoms' volume. So small a cell can't hold a shallow, hydrogen-like state. A state with no unpaired electron is spin-restricted. Each method has its own state of each charge, which is the lowest that it found, except that one with a spread carrier has to be 0.7 eV lower to count, and one with a carrier trapped elsewhere 0.5 eV. Charges that weren't tried can be lower, as the film itself can trap further carriers. A bond is any contact within 0.45 Å of the covalent radii's sum that no third atom bridges at over 80°. Formation energies have the Fermi level at the method's own valence edge, and exchange atoms with bcc V and tetragonal In. They leave out what the glass itself gained, where undoing the defect shows a gain. If the V held all the change, its formal valence would be the charge plus 3. An atom's spin or share is that in its Voronoi cell.", "charges_tried": ["+2", "+1", "0", "−1"], "site": "3 of 6", "place_angstrom": [4.37, 0.89, 0.36], "bonds_of_the_In_that_was_there_in_r2scan": "O at 2.17, O at 2.17, O at 2.17, O at 2.20, O at 2.22, O at 2.27 Å", "the_host_cells_atoms_by_number_of_bonds_in_r2scan": {"In": {"5": 12, "6": 27, "7": 3}, "O": {"3": 9, "4": 54}}, "structure_before_relaxing_made_from_the_r2scan_host": {"lattice_angstrom": [[11.157, -0.24, 0.018], [-0.244, 11.034, -0.193], [0.017, -0.194, 11.084]], "positions_angstrom": {"In1": [0.47, 8.95, 3.51], "In2": [3.55, 8.64, 10.26], "In3": [1.09, 5.48, 7.4], "In4": [9.21, 4.5, 9.95], "In5": [7.95, 6.46, 6.85], "In6": [1.01, 10.67, 9.83], "In7": [0.74, 6.39, 1.38], "In8": [0.86, 4.03, 4.41], "In9": [8.56, 1.21, 9.35], "In10": [11.67, 1.39, 7.48], "In11": [6.11, 6.5, 10.21], "In12": [6.25, 3.25, 8.93], "In13": [3.61, 3.58, 2.26], "In14": [5.99, 6.28, 3.59], "In15": [4.14, 3.35, 5.49], "In16": [9.55, 10.64, 0.84], "In17": [5.46, 0.88, 3.47], "In18": [9.49, 3.65, 6.98], "In19": [9.84, 6.18, 4.03], "In20": [6.58, 3.97, 1.04], "In21": [2.51, 0.36, 5.22], "In22": [7.52, 0.49, 6.23], "In23": [6.46, 9.7, 0.56], "In24": [8.75, 7.3, 1.02], "In25": [5.17, 8.95, 5.55], "In26": [7.95, 8.87, 3.91], "In27": [1.12, 2.9, 10.88], "In28": [7.74, 9.24, 8.67], "In29": [1.61, 0.7, 2.09], "In30": [5.0, 0.0, 8.32], "In31": [10.63, 7.41, 9.22], "In32": [3.22, 5.49, 10.63], "In33": [4.6, 6.03, 7.37], "In34": [2.7, 6.57, 4.72], "In35": [7.37, 3.56, 4.64], "In36": [2.17, 9.01, 7.15], "In37": [3.51, 8.71, 2.14], "In38": [9.76, 3.06, 2.04], "In39": [10.11, 0.87, 4.12], "In40": [3.2, 2.87, 8.47], "In41": [10.21, 9.56, 6.38], "O42": [4.48, 7.74, 3.77], "O43": [10.48, 7.41, 2.28], "O44": [2.34, 7.29, 11.41], "O45": [11.59, 2.15, 3.17], "O46": [0.45, 10.48, 7.79], "O47": [2.77, 2.06, 6.6], "O48": [2.87, 4.49, 3.97], "O49": [7.67, 5.64, 0.16], "O50": [9.03, -0.25, 7.83], "O51": [0.63, 6.06, 5.23], "O52": [3.76, 10.48, 6.22], "O53": [8.0, 10.67, 10.46], "O54": [8.98, 1.17, 2.35], "O55": [1.64, 1.67, 9.26], "O56": [5.71, 4.85, 5.12], "O57": [0.26, 1.12, 0.41], "O58": [8.79, 10.46, 4.99], "O59": [6.82, 1.4, 8.03], "O60": [1.27, 7.44, 8.21], "O61": [9.19, 7.98, 7.71], "O62": [7.86, 4.43, 8.14], "O63": [9.8, 8.12, 4.79], "O64": [3.57, 1.82, 3.9], "O65": [5.04, 8.04, 0.63], "O66": [2.92, 9.96, 8.8], "O67": [5.2, 10.19, 10.09], "O68": [8.83, 2.22, 5.49], "O69": [5.4, 2.26, 1.7], "O70": [1.91, 7.46, 2.98], "O71": [3.68, 7.68, 6.34], "O72": [5.12, 5.07, 2.12], "O73": [2.73, 2.16, 1.0], "O74": [2.94, 5.16, 6.44], "O75": [2.05, 4.72, 1.01], "O76": [7.92, 3.87, 2.69], "O77": [4.59, 1.72, 9.54], "O78": [6.85, 7.59, 5.31], "O79": [4.83, 3.87, 7.57], "O80": [2.47, 10.46, 0.33], "O81": [7.9, 6.83, 2.96], "O82": [4.1, 6.83, 9.28], "O83": [-0.35, 10.62, 2.59], "O84": [10.3, 5.34, 8.24], "O85": [6.23, 9.78, 7.26], "O86": [6.24, 10.34, 4.36], "O87": [10.07, 2.36, 8.57], "O88": [10.81, 4.73, 2.88], "O89": [7.68, 2.82, 10.48], "O90": [2.0, 4.4, 9.26], "O91": [10.4, 3.61, 0.18], "O92": [8.73, 5.08, 5.48], "O93": [10.6, 9.11, 10.46], "O94": [0.36, 3.59, 6.43], "O95": [6.38, 6.82, 8.09], "O96": [7.57, 8.02, 10.38], "O97": [6.04, 2.02, 5.14], "O98": [8.12, 9.28, 1.8], "O99": [5.14, -0.52, 1.96], "O100": [1.11, 9.32, 5.44], "O101": [5.18, 4.52, 10.42], "O102": [0.42, 0.77, 5.58], "O103": [10.32, 6.18, 10.9], "O104": [2.32, 10.29, 3.16], "V105": [4.37, 0.89, 0.36]}}, "gap_in_hse06_ev": 2.2, "gap_in_r2scan_ev": 1.2, "levels": [{"charges": "+2/+1", "above_valence_edge_in_hse06_ev": 2.15, "below_conduction_edge_in_hse06_ev": 0.05, "above_valence_edge_in_r2scan_ev": 1.79}, {"charges": "+1/0", "above_valence_edge_in_hse06_ev": 3.43, "below_conduction_edge_in_hse06_ev": -1.23, "above_valence_edge_in_r2scan_ev": 2.6, "notes_on_hse06": ["Here it lies above the conduction edge, so charge 0 is at best metastable."]}, {"charges": "0/−1", "above_valence_edge_in_hse06_ev": null, "below_conduction_edge_in_hse06_ev": null, "notes_on_hse06": ["Here there is no value, as a carrier is spread over the cell at charge −1."]}], "vertical_levels": [{"from_charge": "+1", "to_charge": "+2", "above_valence_edge_in_hse06_ev": 1.03, "below_conduction_edge_in_hse06_ev": 1.17}, {"from_charge": "0", "to_charge": "+1", "above_valence_edge_in_hse06_ev": 1.05, "below_conduction_edge_in_hse06_ev": 1.15}], "u_by_charge_in_hse06_ev": {"+1": 1.28}, "states_in_hse06": [{"charge": "+2", "unpaired_electrons": 0, "lowest_of_the_charges_tried_at_fermi_levels": "below 2.15 eV", "formation_energy_in_r2scan_ev": -5.99, "correction_included_in_hse06_ev": 0.13, "bonds_of_the_added_V": "O at 1.67, O at 1.70, O at 1.77, O at 1.77, O at 2.27 Å", "other_minima": [{"uncorrected_energy_over_this_in_hse06_ev": 1.3, "unpaired_electrons": 0}], "unpaired_electrons_tried_in_either_method": [0], "starts": {"HSE06": 4, "r²SCAN": 10}, "largest_force_ev_per_angstrom": 0.022, "relaxed_positions_of_atoms_that_moved_over_0.15_angstrom": {"In1": [0.15, 8.61, 3.55], "In2": [3.48, 8.46, 10.36], "In4": [9.46, 4.65, 10.17], "In5": [7.98, 6.9, 6.58], "In6": [1.17, 10.6, 9.84], "In7": [0.74, 6.34, 1.13], "In8": [1.13, 3.45, 4.82], "In9": [8.43, 1.69, 9.76], "In10": [11.03, 1.35, 7.74], "In11": [6.33, 6.5, 9.86], "In12": [5.96, 3.11, 8.91], "In15": [4.21, 3.47, 5.33], "In16": [9.74, 10.74, 0.84], "In17": [5.29, 0.64, 3.69], "In18": [9.35, 3.87, 7.18], "In19": [10.05, 5.75, 4.3], "In20": [6.74, 4.25, 1.01], "In21": [2.28, 0.27, 5.24], "In22": [7.65, 0.64, 6.46], "In26": [7.82, 8.87, 3.83], "In27": [0.95, 2.89, 10.61], "In28": [7.88, 9.67, 8.76], "In29": [1.94, 0.46, 2.05], "In31": [10.69, 7.69, 9.1], "In32": [3.38, 5.25, 10.39], "In34": [2.57, 6.5, 4.67], "In35": [7.37, 3.45, 4.76], "In36": [2.13, 8.86, 7.16], "In37": [3.37, 8.67, 2.25], "In38": [9.62, 3.22, 2.03], "In39": [10.36, 0.67, 4.12], "In40": [2.95, 2.68, 8.08], "O42": [4.23, 7.53, 3.8], "O43": [10.33, 6.75, 2.46], "O44": [2.46, 6.84, 11.32], "O45": [12.43, 1.39, 3.72], "O46": [0.37, 9.78, 7.93], "O47": [2.67, 2.21, 6.06], "O48": [2.67, 4.51, 3.88], "O49": [7.76, 5.86, 0.05], "O50": [9.28, 0.12, 7.91], "O51": [0.62, 6.19, 5.43], "O53": [8.08, 10.89, 10.53], "O54": [9.43, 1.22, 2.41], "O55": [1.51, 1.43, 8.99], "O57": [0.65, 1.2, 0.51], "O59": [6.83, 1.27, 8.37], "O60": [1.38, 7.29, 8.37], "O61": [9.07, 8.23, 7.73], "O62": [7.99, 3.69, 8.77], "O63": [9.6, 7.93, 4.87], "O64": [4.31, 2.39, 3.56], "O65": [4.9, 8.5, 0.84], "O66": [2.96, 9.79, 8.88], "O67": [5.13, 10.54, 10.2], "O68": [8.83, 2.33, 5.85], "O69": [6.03, 2.43, 0.03], "O70": [1.74, 7.46, 2.86], "O73": [3.53, 1.65, 0.96], "O75": [2.35, 4.21, 0.67], "O76": [7.82, 4.0, 2.85], "O77": [4.3, 1.66, 9.29], "O78": [6.67, 7.64, 5.23], "O79": [4.71, 3.75, 7.44], "O80": [2.27, 9.9, 0.58], "O81": [7.51, 7.09, 2.73], "O82": [4.31, 6.85, 9.24], "O83": [-0.14, 10.39, 2.6], "O84": [10.18, 5.47, 8.31], "O86": [5.98, 9.93, 3.94], "O87": [10.33, 2.55, 9.33], "O88": [10.64, 3.84, 3.72], "O89": [8.49, 3.05, 11.36], "O90": [2.01, 4.25, 9.09], "O91": [10.9, 4.28, 0.65], "O92": [8.6, 5.14, 5.66], "O93": [10.59, 9.33, 10.45], "O94": [0.24, 3.54, 6.74], "O95": [6.57, 6.17, 7.84], "O96": [7.32, 8.28, 10.21], "O97": [6.23, 1.72, 5.28], "O98": [8.32, 9.38, 1.72], "O99": [5.79, 0.43, 1.66], "O100": [1.13, 9.32, 5.28], "O101": [5.38, 4.61, 10.29], "O102": [0.22, 0.64, 5.93], "O103": [10.34, 6.58, 10.85], "O104": [3.1, 10.59, 3.27], "V105": [4.99, 1.15, 0.25]}}, {"charge": "+1", "unpaired_electrons": 1, "carriers": "on or beside the defect", "lowest_of_the_charges_tried_at_fermi_levels": "above 2.15 eV", "formation_energy_in_r2scan_ev": -4.2, "correction_included_in_hse06_ev": -0.05, "bonds_of_the_added_V": "O at 1.74, O at 1.78, O at 1.89, O at 1.90, O at 2.10 Å", "atoms_with_most_spin": [{"atom": "V105", "spin": 0.96}], "other_minima": [{"uncorrected_energy_over_this_in_hse06_ev": 0.67, "unpaired_electrons": 1, "carriers": "some spread over the cell"}, {"uncorrected_energy_over_this_in_hse06_ev": 0.84, "unpaired_electrons": 1}, {"uncorrected_energy_over_this_in_hse06_ev": 0.93, "unpaired_electrons": 1}], "unpaired_electrons_tried_in_either_method": [1], "starts": {"HSE06": 5, "r²SCAN": 13}, "largest_force_ev_per_angstrom": 0.019, "relaxed_positions_of_atoms_that_moved_over_0.15_angstrom": {"In1": [0.16, 8.61, 3.55], "In4": [9.44, 4.66, 10.19], "In5": [7.96, 6.89, 6.59], "In6": [1.18, 10.61, 9.85], "In7": [0.76, 6.34, 1.13], "In8": [1.14, 3.45, 4.83], "In9": [8.34, 1.71, 9.82], "In10": [11.0, 1.32, 7.74], "In11": [6.31, 6.51, 9.89], "In12": [5.94, 3.12, 8.93], "In15": [4.24, 3.44, 5.33], "In16": [9.76, 10.75, 0.83], "In17": [5.33, 0.64, 3.58], "In18": [9.34, 3.85, 7.22], "In19": [10.05, 5.77, 4.3], "In20": [6.73, 4.16, 0.99], "In21": [2.31, 0.26, 5.22], "In22": [7.64, 0.62, 6.42], "In23": [6.53, 9.86, 0.6], "In26": [7.81, 8.87, 3.81], "In27": [0.94, 2.91, 10.61], "In28": [7.86, 9.66, 8.75], "In29": [1.99, 0.5, 2.04], "In31": [10.69, 7.7, 9.11], "In32": [3.34, 5.33, 10.4], "In34": [2.58, 6.49, 4.68], "In35": [7.4, 3.45, 4.76], "In36": [2.11, 8.85, 7.15], "In37": [3.38, 8.65, 2.22], "In38": [9.64, 3.23, 2.06], "In39": [10.39, 0.66, 4.11], "In40": [2.93, 2.69, 8.08], "O42": [4.25, 7.5, 3.79], "O43": [10.34, 6.75, 2.46], "O44": [2.45, 6.95, 11.31], "O45": [12.43, 1.4, 3.72], "O46": [0.35, 9.78, 7.93], "O47": [2.67, 2.2, 6.07], "O48": [2.68, 4.51, 3.89], "O49": [7.73, 5.83, 0.07], "O50": [9.28, 0.04, 7.83], "O51": [0.62, 6.2, 5.43], "O53": [8.14, 10.88, 10.49], "O54": [9.45, 1.23, 2.41], "O55": [1.49, 1.45, 9.0], "O57": [0.64, 1.23, 0.51], "O59": [6.82, 1.27, 8.3], "O60": [1.36, 7.28, 8.35], "O61": [9.07, 8.21, 7.74], "O62": [7.96, 3.71, 8.79], "O63": [9.61, 7.93, 4.87], "O64": [4.22, 2.34, 3.58], "O65": [4.94, 8.45, 0.87], "O66": [2.93, 9.81, 8.84], "O67": [5.16, 10.43, 10.14], "O68": [8.83, 2.33, 5.87], "O69": [6.17, 2.41, -0.14], "O70": [1.74, 7.46, 2.86], "O72": [5.14, 4.94, 2.03], "O73": [3.48, 1.73, 0.96], "O75": [2.31, 4.32, 0.71], "O76": [7.83, 4.0, 2.86], "O77": [4.28, 1.63, 9.29], "O78": [6.66, 7.63, 5.22], "O79": [4.7, 3.74, 7.45], "O80": [2.33, 9.98, 0.54], "O81": [7.54, 7.07, 2.75], "O82": [4.3, 6.9, 9.22], "O83": [-0.11, 10.39, 2.58], "O84": [10.17, 5.45, 8.32], "O86": [5.99, 9.94, 3.94], "O87": [10.28, 2.52, 9.32], "O88": [10.66, 3.85, 3.74], "O89": [8.55, 3.07, 11.39], "O90": [2.0, 4.26, 9.11], "O91": [10.9, 4.29, 0.64], "O92": [8.61, 5.14, 5.68], "O93": [10.64, 9.32, 10.48], "O94": [0.24, 3.53, 6.75], "O95": [6.55, 6.17, 7.86], "O96": [7.35, 8.27, 10.24], "O97": [6.24, 1.72, 5.22], "O98": [8.32, 9.38, 1.71], "O99": [5.84, 0.49, 1.6], "O100": [1.14, 9.32, 5.27], "O101": [5.32, 4.65, 10.29], "O102": [0.24, 0.64, 5.93], "O103": [10.32, 6.58, 10.85], "O104": [3.1, 10.57, 3.25], "V105": [4.89, 1.2, 0.11]}}, {"charge": "0", "unpaired_electrons": 2, "carriers": "on or beside the defect", "formation_energy_in_r2scan_ev": -1.6, "bonds_of_the_added_V": "O at 1.99, O at 2.03, O at 2.06, O at 2.09, O at 2.12, O at 2.19 Å", "atoms_with_most_spin": [{"atom": "V105", "spin": 1.87}], "other_minima": [{"uncorrected_energy_over_this_in_hse06_ev": -0.36, "unpaired_electrons": 2, "carriers": "some away from the defect"}, {"uncorrected_energy_over_this_in_hse06_ev": 0.4, "unpaired_electrons": 2, "carriers": "some away from the defect"}], "unpaired_electrons_tried_in_either_method": [0, 2], "starts": {"HSE06": 3, "r²SCAN": 13}, "largest_force_ev_per_angstrom": 0.027, "relaxed_positions_of_atoms_that_moved_over_0.15_angstrom": {"In37": [3.63, 8.87, 2.32], "O44": [2.08, 7.21, 11.13], "O65": [4.9, 8.11, 0.72], "O67": [5.11, 10.33, 10.24], "O85": [6.17, 9.71, 7.41]}}, {"charge": "−1", "unpaired_electrons": 3, "carriers": "some spread over the cell", "bonds_of_the_added_V": "O at 1.99, O at 2.02, O at 2.06, O at 2.08, O at 2.12, O at 2.19 Å", "atoms_with_most_spin": [{"atom": "V105", "spin": 1.87}], "other_minima": [{"uncorrected_energy_over_this_in_hse06_ev": 0.01, "unpaired_electrons": 1}], "unpaired_electrons_tried_in_either_method": [1, 3], "starts": {"HSE06": 4, "r²SCAN": 12}, "largest_force_ev_per_angstrom": 0.024, "relaxed_positions_of_atoms_that_moved_over_0.15_angstrom": {"In37": [3.63, 8.86, 2.31], "O44": [2.08, 7.21, 11.13], "O65": [4.92, 8.1, 0.71], "O67": [5.12, 10.33, 10.24], "O85": [6.17, 9.71, 7.4]}}]}